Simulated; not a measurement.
{"formula": "Mn7CrO16", "space_group": "P2/m", "property": "electric field gradients and quadrupole couplings", "method": {"name": "r²SCAN+U (U = 1.7 eV on Mn and 1 eV on Cr)", "program": "dft", "known_error": "In our tests on 74 crystals, none a known magnet or with a U, 83 quadrupole couplings lay typically 10% from the measured ones, but small ones can be far off, and in four salts with nearly degenerate d orbitals Fe's Mössbauer splittings were mostly 1.6 to 3 times too large."}, "notes": ["The gradients are for atoms at rest. Vzz is the tensor's principal value of largest size. A coupling is the size of eQVzz/h, for the isotope's tabulated quadrupole moment Q (Stone, IAEA, INDC(NDS)-0833, 2021). A site's number counts its element's sites in the structure's order.", "The gradients are those of the magnetic state, whose order, uneven filling of the orbitals or slight distortion can give a site a gradient or an asymmetry that the structure's symmetry forbids. Where it makes a site's atoms differ, the largest is given. An NQR line leaves out the hyperfine field of that order, which would split it.", "The remaining notes are on the crystal's structure and ground state.", "In our tests on oxides, the gap in r²SCAN with a U missed measured ones by 0.5 eV on average, and was about as often too wide as too narrow.", "r²SCAN+U can choose the wrong magnetic order, or give one to a crystal that really has none."], "caution": "The crystal's structure or ground state is in some doubt; see the notes after the results.", "values": {"sites": {"Mn1": {"Vzz_1e21_V_per_m2": -2.68, "asymmetry": 0.08, "Vzz_axis": "at 49° to its shortest bond (to O)", "isotope": "55Mn", "quadrupole_coupling_size_MHz": 21.4, "highest_NQR_line_MHz": 6.41}, "Mn2": {"Vzz_1e21_V_per_m2": -2.73, "asymmetry": 0.0, "Vzz_axis": "at 50° to its shortest bond (to O)", "isotope": "55Mn", "quadrupole_coupling_size_MHz": 21.7, "highest_NQR_line_MHz": 6.52}, "Mn3": {"Vzz_1e21_V_per_m2": -2.34, "asymmetry": 0.22, "Vzz_axis": "at 49° to its shortest bond (to O)", "isotope": "55Mn", "quadrupole_coupling_size_MHz": 18.6, "highest_NQR_line_MHz": 5.54}, "Mn4": {"Vzz_1e21_V_per_m2": -2.56, "asymmetry": 0.11, "Vzz_axis": "at 48° to its shortest bond (to O)", "isotope": "55Mn", "quadrupole_coupling_size_MHz": 20.4, "highest_NQR_line_MHz": 6.1}, "Cr": {"Vzz_1e21_V_per_m2": 6.82, "asymmetry": 0.09, "isotope": "53Cr", "quadrupole_coupling_size_MHz": 24.7, "highest_NQR_line_MHz": 12.4}, "O1": {"Vzz_1e21_V_per_m2": -3.82, "asymmetry": 0.02, "isotope": "17O", "quadrupole_coupling_size_MHz": 2.37, "highest_NQR_line_MHz": 0.709}, "O2": {"Vzz_1e21_V_per_m2": -3.76, "asymmetry": 0.02, "isotope": "17O", "quadrupole_coupling_size_MHz": 2.32, "highest_NQR_line_MHz": 0.697}, "O3": {"Vzz_1e21_V_per_m2": -3.79, "asymmetry": 0.03, "isotope": "17O", "quadrupole_coupling_size_MHz": 2.34, "highest_NQR_line_MHz": 0.703}, "O4": {"Vzz_1e21_V_per_m2": -3.97, "asymmetry": 0.28, "isotope": "17O", "quadrupole_coupling_size_MHz": 2.46, "highest_NQR_line_MHz": 0.727}, "O5": {"Vzz_1e21_V_per_m2": -3.96, "asymmetry": 0.25, "isotope": "17O", "quadrupole_coupling_size_MHz": 2.45, "highest_NQR_line_MHz": 0.727}, "O6": {"Vzz_1e21_V_per_m2": -3.85, "asymmetry": 0.02, "isotope": "17O", "quadrupole_coupling_size_MHz": 2.38, "highest_NQR_line_MHz": 0.715}}}, "structure": {"cell": {"a": 5.719, "b": 5.713, "c": 8.088, "beta": 90.11}, "sites": [["Mn", "1a", 0, 0, 0], ["Mn", "1d", 0.5, 0, 0], ["Mn", "1f", 0, 0.5, 0.5], ["Mn", "4o", 0.2496, 0.2496, 0.7507], ["Cr", "1h", 0.5, 0.5, 0.5], ["O", "2m", 0.0283, 0, 0.765], ["O", "2m", 0.47, 0, 0.7651], ["O", "2n", 0.0289, 0.5, 0.7353], ["O", "2n", 0.4683, 0.5, 0.7365], ["O", "4o", 0.2488, 0.2794, 0.5161], ["O", "4o", 0.2499, 0.2207, 0.9859]], "relaxed_in": "r²SCAN+U (U = 1.7 eV on Mn and 1 eV on Cr)", "starting_structure": "a calculated one from the Materials Project"}, "ground_state": {"method": "r²SCAN+U", "program": "dft", "energy_above_hull_meV_per_atom": 93, "magnetic_order": "ferromagnetic"}, "notes_on_the_results": {"notes": ["By Löwdin's projections, Mn1's d orbitals hold 4.97 electrons, and dxy + dx²−y² − (dxz + dyz)/2 − dz² is −0.01, with z along the axis of Vzz; Mn2's d orbitals hold 4.97 electrons, and dxy + dx²−y² − (dxz + dyz)/2 − dz² is −0.01, with z along the axis of Vzz; Mn4's d orbitals hold 4.97 electrons, and dxy + dx²−y² − (dxz + dyz)/2 − dz² is −0.01, with z along the axis of Vzz. These counts move charge from anions to cations, so they compare only between sites with like neighbours, and to about 0.03 electron. A positive imbalance makes Vzz more positive, but uneven p orbitals, which aren't counted, often outweigh it.", "The remaining notes are on the crystal's structure and ground state.", "The electrons with a U may settle in several states, and this is the lowest that a search found in this cell."]}, "run_times": {"this_property": ["r²SCAN+U single point with electric field gradients (24 atoms, 160 k-points, spin-polarised): 51 s on 16 vCPUs (AMD EPYC).", "r²SCAN+U single point (24 atoms, 160 k-points, spin-polarised): 66 s on 16 vCPUs (AMD EPYC).", "Together these used 31 vCPU-minutes."]}}